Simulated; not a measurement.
{"title": "Hydrogen abstraction by a radical, on hydroxylated β-Ga₂O₃(010), with 5.8 terminal OH and 5.8 bridging OH per nm²: first GaMe₃ binds at O–H and loses Me as CH₄; and in this step the radical O takes a hydrogen from the grafted group's Me", "sort": "hydrogen abstraction by a radical", "process": "Steps of this sort occur in a plasma's half-cycle of atomic layer deposition. These molecules and this surface are one of many combinations that were calculated for comparison, and need not be a working process.", "equation": "O–GaMe₂* + O → O–GaMe(CH₂)* + OH", "notation": "A star marks what is bound to the surface. The atoms before a grafted atom count the surface's hydrogens that its ligands have taken, and it may be bonded to more. Me is methyl.", "surface": "hydroxylated β-Ga₂O₃(010), with 5.8 terminal OH and 5.8 bridging OH per nm², carrying the product of O–H* + GaMe₃ → O–GaMe₂* + CH₄. Its Ga atom is bonded to one O and one OH of the face's own", "molecules": ["GaMe₃, trimethylgallium (TMGa)", "O, oxygen atom"], "series": [{"series": "on several surfaces: first GaMe₃ binds at X–H and loses Me as CH₄; and in this step the radical O takes a hydrogen from the grafted group's Me", "what_changes": "the surface", "here": "hydroxylated β-Ga₂O₃(010), with 5.8 terminal OH and 5.8 bridging OH per nm²"}, {"series": "on hydroxylated β-Ga₂O₃(010), with 5.8 terminal OH and 5.8 bridging OH per nm²: first GaL₃ binds at O–H and loses L as HL; and in this step the radical O takes a hydrogen from the grafted group's L", "what_changes": "the ligand L", "here": "Me"}], "method": {"slab": "The slab was cut from the bulk crystal, with 6 planes, of which the lowest 2 are held. Water was split on it, at places that were sought with the learned potential PET-MAD and ranked in r²SCAN+rVV10. Its back has the same ending, which is held too. The cell has r²SCAN+rVV10's own lattice constants. For this record DFT relaxed all but the 64 held atoms of the slab's 176 (Ga₄₉C₂H₃₇O₈₈), in a periodic cell of 11.59 by 12.21 Å at 104° (1.37 nm²) that is 27.5 Å high.", "dft": "Plane-wave PAW DFT in our DFT code, with a cutoff of 540 eV (around which the plane waves fade out), the Γ point alone, Gaussian smearing of 0.01 eV and a dipole correction. Each gas is one molecule in a box, at the same cutoff. Structures were converged on r²SCAN+rVV10's own forces, to 0.03 eV/Å unless a doubt says otherwise, by our optimiser, in which a learned potential only chooses the next point. Each energy is then a single point with a search for lower electronic states, magnetic ones included. The values in HSE06-D3(BJ), rev-vdW-DF2, RPBE and ωB97M-V are such single points on r²SCAN+rVV10's structures, and not those methods' own minima or saddles. RPBE has no dispersion term, so can put a state that dispersion binds, as it does a large adsorbed molecule, far too high.", "search": "The radical was set down by rule at the 2 most open sites, and the path was sought in DFT from there, with no wider search. Each saddle has a negative curvature in DFT, and was followed down on both sides. Another path, or another reaction altogether, may exist.", "zero_point_terms": "They are harmonic, from the vibrations of 6 atoms at and around the reacting bonds, with all the others held. Each is for r²SCAN+rVV10's own states, and needn't suit a method whose value is between others.", "warnings": "The optimiser's points go through the program's interface for dynamics, which can warn of a trajectory's energy whenever the search jumps to an unrelated structure. A real change of electronic state at a given structure shows against its single point, and is then listed as a doubt."}, "known_errors": ["This sort of step hasn't been checked against measurements. Where 17 of our saddles' energies from the gas were set against experiments, mostly for small molecules on silicon and metals, r²SCAN+rVV10 was off by 0.38 eV on average (70% of their mean size), and too low in 16. On the same structures the error was 0.30 eV (55%) in rev-vdW-DF2, 0.28 eV (51%) in RPBE.", "On our structures, mostly of non-metals, VASP's single points repeated 133 of r²SCAN+rVV10's barriers to 0.008 eV on average (1% of their mean size), and 159 reaction energies to 0.012 eV (1%). A finer k-mesh moved such values by under 0.01 eV on average (under 1%), and by 0.17 eV at most.", "Energies are electronic ones, extrapolated to no smearing, with no zero-point, thermal or entropy terms and no spin–orbit coupling. They hold for this slab and coverage, and the slab's size wasn't varied for this case."], "doubts": ["Some of these results are doubtful; see the notes after them."], "reacting_bonds": {"site_and_mechanism": "from a CH₃ bonded to one Ga", "bonds_to_form": ["O177–H170"], "bonds_to_break": ["C169–H170"]}, "outcome": "One saddle was found on the path. The path's largest rise is from the path's end to the products apart.", "values": [{"quantity": "barrier", "definition": "The energy of the saddle less that of the path's start.", "eV": {"r²SCAN+rVV10": 0.2, "HSE06-D3(BJ)": 0.31, "rev-vdW-DF2": 0.12, "RPBE": 0.16, "ωB97M-V": 0.44}, "agreement": "The slab's 4 methods with dispersion span 0.32 eV, or 160% of r²SCAN+rVV10's value.", "zero_point_term_to_add_eV": {"r²SCAN+rVV10": -0.15}}, {"quantity": "saddle's energy from the gas", "definition": "The energy of the saddle less that of the reactants apart. It's negative where the saddle lies below the gas's level.", "eV": {"r²SCAN+rVV10": -0.37, "HSE06-D3(BJ)": -0.01, "rev-vdW-DF2": -0.56, "RPBE": -0.14, "ωB97M-V": 0.18}, "agreement": "The slab's 4 methods with dispersion disagree on the sign, and span 0.74 eV, or 200% of r²SCAN+rVV10's value. RPBE, without dispersion, has the same sign as r²SCAN+rVV10.", "zero_point_term_to_add_eV": {"r²SCAN+rVV10": -0.12}}, {"quantity": "reverse barrier", "definition": "The energy of the saddle less that of the path's end.", "eV": {"r²SCAN+rVV10": 0.74, "HSE06-D3(BJ)": 0.67, "rev-vdW-DF2": 0.66, "RPBE": 0.56, "ωB97M-V": 0.73}, "agreement": "The slab's 4 methods with dispersion span 0.08 eV, or 11% of r²SCAN+rVV10's value.", "zero_point_term_to_add_eV": {"r²SCAN+rVV10": -0.11}}, {"quantity": "largest rise", "definition": "Each method's own largest rise from one state to a later one, between the reactants and the products, among the states that it calculated. In r²SCAN+rVV10 it's from the path's end to the products apart.", "eV": {"r²SCAN+rVV10": 0.7, "HSE06-D3(BJ)": 0.48, "rev-vdW-DF2": 0.83, "RPBE": 0.38, "ωB97M-V": 0.44}, "agreement": "The slab's 4 methods with dispersion span 0.39 eV, or 56% of r²SCAN+rVV10's value.", "zero_point_term_to_add_eV": {"r²SCAN+rVV10": -0.1}}, {"quantity": "adsorption energy", "definition": "The energy of the path's start less that of the reactants apart. It's negative where the gas binds, before it reacts. That state is only where the aimed path led, and no other place was searched.", "eV": {"r²SCAN+rVV10": -0.57, "HSE06-D3(BJ)": -0.32, "rev-vdW-DF2": -0.68, "RPBE": -0.31, "ωB97M-V": -0.26}, "agreement": "The slab's 4 methods with dispersion agree on the sign, and span 0.42 eV, or 74% of r²SCAN+rVV10's value. RPBE, without dispersion, has the same sign as r²SCAN+rVV10.", "zero_point_term_to_add_eV": {"r²SCAN+rVV10": 0.03}}, {"quantity": "reaction energy", "definition": "The energy of the products apart less that of the reactants apart. It's negative where the step releases energy. The surface after was relaxed from this path's end, and may not be in its lowest form.", "eV": {"r²SCAN+rVV10": -0.41, "HSE06-D3(BJ)": -0.21, "rev-vdW-DF2": -0.38, "RPBE": -0.32, "ωB97M-V": -0.13}, "agreement": "The slab's 4 methods with dispersion agree on the sign, and span 0.28 eV, or 68% of r²SCAN+rVV10's value. RPBE, without dispersion, has the same sign as r²SCAN+rVV10.", "zero_point_term_to_add_eV": {"r²SCAN+rVV10": -0.11}}, {"quantity": "reaction energy before anything leaves", "definition": "The energy of the path's end less that of the reactants apart.", "eV": {"r²SCAN+rVV10": -1.11, "HSE06-D3(BJ)": -0.69, "rev-vdW-DF2": -1.21, "RPBE": -0.7, "ωB97M-V": -0.55}, "agreement": "The slab's 4 methods with dispersion agree on the sign, and span 0.66 eV, or 59% of r²SCAN+rVV10's value. RPBE, without dispersion, has the same sign as r²SCAN+rVV10.", "zero_point_term_to_add_eV": {"r²SCAN+rVV10": -0.01}}, {"quantity": "desorption energy of what leaves", "definition": "The energy of the products apart less that of the path's end. It includes the surface's relaxation afterwards, and no barrier to it was searched for.", "eV": {"r²SCAN+rVV10": 0.7, "HSE06-D3(BJ)": 0.48, "rev-vdW-DF2": 0.83, "RPBE": 0.38, "ωB97M-V": 0.43}, "agreement": "The slab's 4 methods with dispersion agree on the sign, and span 0.40 eV, or 57% of r²SCAN+rVV10's value. RPBE, without dispersion, has the same sign as r²SCAN+rVV10.", "zero_point_term_to_add_eV": {"r²SCAN+rVV10": -0.1}}], "rate_constants": {"about": "log₁₀ of rates in s⁻¹ over one saddle at one site, by harmonic transition-state theory. Each takes its method's energies, and r²SCAN+rVV10's quantum vibrations of the atoms that the zero-point terms cover, with those under 50 cm⁻¹ raised to that. The spread is that of the methods with dispersion. It isn't the whole error, since tunnelling, other paths, anharmonic motion and the other atoms' entropy are left out. None is given where a barrier is too low for the theory, or from a molecule that the method binds by under 3kT. They haven't been checked against measurements, and aren't rates of growth or etching.", "tables": [{"of": "From the gas over the saddle. It's for a free site and an ideal gas at 1 Torr, and holds while adsorbed molecules mostly desorb again. None is given where they would mostly fill the site.", "rates": [{"celsius": 100, "log10_per_second": {"r²SCAN+rVV10": null, "HSE06-D3(BJ)": null, "rev-vdW-DF2": null, "RPBE": null, "ωB97M-V": 3.1}}, {"celsius": 200, "log10_per_second": {"r²SCAN+rVV10": null, "HSE06-D3(BJ)": null, "rev-vdW-DF2": null, "RPBE": null, "ωB97M-V": 3.2}}, {"celsius": 300, "log10_per_second": {"r²SCAN+rVV10": null, "HSE06-D3(BJ)": 5.0, "rev-vdW-DF2": null, "RPBE": null, "ωB97M-V": 3.3}}, {"celsius": 400, "log10_per_second": {"r²SCAN+rVV10": null, "HSE06-D3(BJ)": 4.9, "rev-vdW-DF2": null, "RPBE": null, "ωB97M-V": 3.4}}]}, {"of": "From the path's start over the saddle. The molecule can desorb instead, so this doesn't rank gases by how readily they react. Another stretch of the step rises by more than this barrier, so the whole step can be slower.", "rates": [{"celsius": 100, "log10_per_second": {"r²SCAN+rVV10": 11.7, "HSE06-D3(BJ)": 10.3, "rev-vdW-DF2": null, "RPBE": null, "ωB97M-V": 8.5}}, {"celsius": 200, "log10_per_second": {"r²SCAN+rVV10": 11.8, "HSE06-D3(BJ)": 10.7, "rev-vdW-DF2": null, "RPBE": null, "ωB97M-V": 9.3}}, {"celsius": 300, "log10_per_second": {"r²SCAN+rVV10": 12.0, "HSE06-D3(BJ)": 11.0, "rev-vdW-DF2": null, "RPBE": null, "ωB97M-V": 9.9}}, {"celsius": 400, "log10_per_second": {"r²SCAN+rVV10": 12.0, "HSE06-D3(BJ)": 11.2, "rev-vdW-DF2": null, "RPBE": null, "ωB97M-V": 10.3}}]}, {"of": "Backwards from the path's end over the saddle. The molecule can desorb instead, so this doesn't rank gases by how readily they react.", "rates": [{"celsius": 100, "log10_per_second": {"r²SCAN+rVV10": 3.8, "HSE06-D3(BJ)": 4.7, "rev-vdW-DF2": 5.0, "RPBE": 6.3, "ωB97M-V": 4.0}, "spread_in_decades": 1.2}, {"celsius": 200, "log10_per_second": {"r²SCAN+rVV10": 5.6, "HSE06-D3(BJ)": 6.3, "rev-vdW-DF2": 6.5, "RPBE": 7.6, "ωB97M-V": 5.7}, "spread_in_decades": 0.9}, {"celsius": 300, "log10_per_second": {"r²SCAN+rVV10": 6.8, "HSE06-D3(BJ)": 7.4, "rev-vdW-DF2": 7.5, "RPBE": 8.4, "ωB97M-V": 6.9}, "spread_in_decades": 0.7}, {"celsius": 400, "log10_per_second": {"r²SCAN+rVV10": 7.6, "HSE06-D3(BJ)": 8.1, "rev-vdW-DF2": 8.2, "RPBE": 9.0, "ωB97M-V": 7.7}, "spread_in_decades": 0.6}]}]}, "notes": ["A separate search over sites and conformers found no product of this equation alone that lies more than 0.05 eV below this path's.", "RPBE's values are less sure, since the program warned of the path's end (changed order)."], "states": {"about": "All of these are r²SCAN+rVV10's, unless a key names another method. An atom's number is its place in the cell, and a bonded neighbour is any atom within about 1.3 times the sum of the covalent radii, which at a saddle can be a mere contact. Energies count from the surface before the step, with any arriving gas far away. An imaginary wavenumber is from DFT's curvature along a direction that the optimiser's model gave, so its size is a lower limit. Stiff vibrations are the harmonic ones above 1300 cm⁻¹, of the atoms around the reacting bonds alone. Atoms' moments are Hirshfeld's. A slab's gap and edges are those of the whole thin slab at its k-points, surface states and underside included, so they aren't the material's own. Where a molecule has no bound empty level, its LUMO is a state of its box. The dipole is the whole cell's, and is positive where its positive end is on top.", "in_order": [{"state": "the surface before the step", "is": "a minimum", "lengths_Å": {"C169–H170": 1.1}, "stiff_vibrations_per_cm": [1442, 1485, 3015, 3093, 3141], "bonded_neighbours_Å": {"C169": "H172 1.09, H171 1.09, H170 1.10, Ga168 1.96", "H170": "C169 1.10"}, "bader_charges_e": {"C169": -0.43, "H170": 0.0}, "gap_eV": {"r²SCAN+rVV10": 3.14, "HSE06-D3(BJ)": 4.09}, "band_edges_from_the_vacuum_eV": {"r²SCAN+rVV10": {"highest_filled": -6.5, "lowest_empty": -3.36}, "HSE06-D3(BJ)": {"highest_filled": -7.09, "lowest_empty": -3.0}}, "dipole_e_Å": 0.03}, {"state": "the arriving gas", "is": "an atom of O", "bonded_neighbours_Å": {"O177": "none"}, "bader_charges_e": {"O177": 0.0}, "moments_muB": {"molecule": 2.0, "O177": 2.0}}, {"state": "the path's start", "is": "a minimum", "energy_eV": -0.57, "lengths_Å": {"O177–H170": 2.46, "C169–H170": 1.1}, "stiff_vibrations_per_cm": [1436, 1480, 3000, 3086, 3137], "bonded_neighbours_Å": {"C169": "H172 1.09, H171 1.09, H170 1.10, Ga168 1.96", "H170": "C169 1.10", "O177": "none"}, "bader_charges_e": {"C169": -0.43, "H170": 0.01, "O177": -0.23}, "moments_muB": {"cell": 2.0, "O177": 1.66, "O159": 0.28}, "gap_eV": {"r²SCAN+rVV10": 1.67, "HSE06-D3(BJ)": 2.84}, "dipole_e_Å": -0.08}, {"state": "the saddle", "is": "a saddle", "energy_eV": -0.37, "lengths_Å": {"O177–H170": 1.35, "C169–H170": 1.23}, "angles_deg": {"C169–H170–O177": 175}, "imaginary_wavenumber_per_cm": 561, "stiff_vibrations_per_cm": [1393, 3074, 3148], "bonded_neighbours_Å": {"C169": "H172 1.09, H171 1.09, H170 1.23, Ga168 1.99", "H170": "C169 1.23", "O177": "none"}, "bader_charges_e": {"C169": -0.5, "H170": 0.26, "O177": -0.4}, "moments_muB": {"cell": 2.0, "O177": 1.38, "C169": 0.34, "O159": 0.12}, "gap_eV": {"r²SCAN+rVV10": 1.95, "HSE06-D3(BJ)": 3.02}, "dipole_e_Å": -0.09}, {"state": "the path's end", "is": "a minimum", "energy_eV": -1.11, "lengths_Å": {"O177–H170": 0.97, "C169–H170": 3.39}, "stiff_vibrations_per_cm": [1396, 3095, 3182, 3747], "bonded_neighbours_Å": {"C169": "H172 1.09, H171 1.09, Ga168 1.96", "H170": "O177 0.97", "O177": "H170 0.97"}, "bader_charges_e": {"C169": -0.54, "H170": 0.56, "O177": -0.77}, "moments_muB": {"cell": 0.0, "O177": 0.68, "C169": -0.64, "O159": 0.27}, "gap_eV": {"r²SCAN+rVV10": 1.41, "HSE06-D3(BJ)": 2.47}, "dipole_e_Å": 0.05}, {"state": "the surface after the step", "is": "a minimum", "stiff_vibrations_per_cm": [1398, 3097, 3187], "bonded_neighbours_Å": {"C169": "H172 1.09, H171 1.09, Ga168 1.95"}, "bader_charges_e": {"C169": -0.55}, "moments_muB": {"cell": -1.0, "C169": -0.65}, "gap_eV": {"r²SCAN+rVV10": 2.44, "HSE06-D3(BJ)": 3.25}, "band_edges_from_the_vacuum_eV": {"r²SCAN+rVV10": {"highest_filled": -6.05, "lowest_empty": -3.61}, "HSE06-D3(BJ)": {"highest_filled": -6.56, "lowest_empty": -3.31}}, "dipole_e_Å": 0.06}, {"state": "the leaving gas", "is": "a molecule of HO", "lengths_Å": {"O177–H170": 0.97}, "stiff_vibrations_per_cm": [3714], "bonded_neighbours_Å": {"H170": "O177 0.97", "O177": "H170 0.97"}, "bader_charges_e": {"H170": 0.56, "O177": -0.56}, "moments_muB": {"molecule": 1.0, "O177": 0.96}, "homo_lumo_gap_eV": {"r²SCAN+rVV10": 2.34, "HSE06-D3(BJ)": 4.1}}]}, "structures": {"about": "Positions in Å of the reacting groups and the atoms that hold them, with the vacuum along +z. The slab is periodic in its plane, so two bonded atoms may be printed a cell apart. The minima and saddles are r²SCAN+rVV10's.", "the path's start": "Ga168 -2.86 6.66 17.52; C169 -4.19 8.00 18.01; H170 -3.71 8.65 18.75; H171 -5.04 7.53 18.50; H172 -4.57 8.68 17.25; O177 -1.61 9.93 18.62", "the saddle": "Ga168 -2.86 6.68 17.49; C169 -4.04 8.19 18.02; H170 -3.12 8.92 18.37; H171 -4.62 7.99 18.92; H172 -4.62 8.82 17.35; O177 -2.04 9.62 18.78", "the path's end": "Ga168 -2.97 6.72 17.40; C169 -4.47 7.94 17.68; H170 -2.28 10.27 18.80; H171 -5.33 7.57 18.24; H172 -4.40 9.02 17.76; O177 -1.40 9.96 18.53"}, "notes_on_the_results": {"doubts": ["The total spin changes between the saddle and the path's end. The crossing between the spin states wasn't calculated, and may lie higher or slow the step.", "The program warned of the electronic state or energy of the path's end (changed order)."]}, "run_times": ["search for the lowest product with the learned potential PET-MAD and D3(BJ), 2 runs (177 to 181 atoms): 611 to 780 s each on 16 vCPUs (AMD EPYC).", "first guesses at the step's saddles with the learned potential PET-MAD and D3(BJ) (181 atoms): 530 s on 16 vCPUs (AMD EPYC).", "relaxations with a learned potential, and not DFT (176 atoms): 55 s on one shared H100.", "checks of the proposed structures with the learned potential PET-MAD and D3(BJ) (181 atoms): 42 s on 8 vCPUs (AMD EPYC).", "r²SCAN+rVV10 relaxation in our DFT code, with the learned potential PET-MAD choosing the steps, 11 runs (168 to 176 atoms): 39 to 770 s each on 16 vCPUs (AMD EPYC, AMD EPYC 9755, Intel Xeon).", "r²SCAN+rVV10 single point in our DFT code, with a search for lower electronic states, 14 runs (168 to 177 atoms): 55 to 647 s each on 16 vCPUs (AMD EPYC, AMD EPYC 9755, Intel Xeon).", "r²SCAN+rVV10 relaxation of a molecule in our DFT code, with the learned potential PET-MAD choosing the steps, 3 runs (1 to 13 atoms): 26 to 52 s each on 8 vCPUs (AMD EPYC, AMD EPYC 9755).", "r²SCAN+rVV10 single point of a molecule in our DFT code, with a search for lower electronic states, 3 runs (1 to 13 atoms): 25 to 37 s each on 8 vCPUs (AMD EPYC, AMD EPYC 9755).", "r²SCAN+rVV10 search for saddles and their ends in our DFT code, with the learned potential PET-MAD choosing the steps (177 atoms): 6,998 s on 16 vCPUs (Intel Xeon).", "rev-vdW-DF2 single point of a molecule in our DFT code, with a search for lower electronic states, 2 runs (1 to 2 atoms): 21 to 90 s each on 8 vCPUs (AMD EPYC, Intel Xeon).", "RPBE single point of a molecule in our DFT code, with a search for lower electronic states, 2 runs (1 to 2 atoms): 10 to 22 s each on 8 vCPUs (AMD EPYC, Intel Xeon).", "HSE06-D3(BJ) single point of a molecule in our DFT code, with a search for lower electronic states, 2 runs (1 to 2 atoms): 10 to 25 s each on 8 vCPUs (AMD EPYC, Intel Xeon).", "ωB97M-V single point of a molecule in our DFT code, with a search for lower electronic states, 2 runs (1 to 2 atoms): 20 to 77 s each on 8 vCPUs (AMD EPYC, Intel Xeon).", "rev-vdW-DF2 single point in our DFT code, with a search for lower electronic states (176 atoms): 61 s on 16 vCPUs (AMD EPYC).", "RPBE single point in our DFT code, with a search for lower electronic states (176 atoms): 38 s on 16 vCPUs (AMD EPYC).", "HSE06-D3(BJ) single point in our DFT code, with a search for lower electronic states (176 atoms): 17 s on one H200.", "ωB97M-V single point in our DFT code, with a search for lower electronic states (176 atoms): 33 s on one H200.", "rev-vdW-DF2 single points on 4 structures in our DFT code, with a search for lower electronic states (177 atoms): 570 s on 16 vCPUs (AMD EPYC).", "RPBE single points on 4 structures in our DFT code, with a search for lower electronic states (177 atoms): 789 s on 16 vCPUs (AMD EPYC).", "HSE06-D3(BJ) single points on 4 structures in our DFT code, with a search for lower electronic states (177 atoms): 6,104 s on 16 vCPUs (Intel Xeon).", "ωB97M-V single points on 4 structures in our DFT code, with a search for lower electronic states (177 atoms): 23,270 s on 16 vCPUs (Intel Xeon).", "r²SCAN+rVV10 force constants by finite differences in our DFT code, 5 runs (175 to 177 atoms): 363 to 2,264 s each on 16 vCPUs (AMD EPYC, Intel Xeon).", "r²SCAN+rVV10 force constants by finite differences in our DFT code, 2 runs (1 to 2 atoms): 32 to 194 s each on 8 vCPUs (AMD EPYC, Intel Xeon)."]}